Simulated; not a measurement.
{"formula": "Fe2NiPt9", "space_group": "P4/mmm", "property": "magnetocrystalline anisotropy and orbital moments", "method": {"name": "r²SCAN with spin–orbit coupling, in the projected form, by second variation, summed by tetrahedra", "program": "dft", "known_error": "On 20 ferromagnetic metals in our tests, given their measured structures and orders, it had the measured easy direction for 16 and the anisotropy constant within a factor of two for 10, but another order can reverse its sign. r²SCAN has no unique form for spins that can tilt. On 60 random magnets with small cells, in the DFT code but with smearing, older PAW data and coarser k-meshes, the spin–orbit part in its multicollinear form, which we trust less, differed from the projected form's by a median of 21%, and had the other sign for 6. In the projected form, second variation came within 10% of self-consistent runs for 56 of the 58 of those that had both."}, "notes": ["With so heavy an element, second variation can be a third off a self-consistent result.", "The anisotropy is for 0 K, and includes the dipolar energy. We haven't tested the orbital moments against measurements.", "An element's sites are numbered as they come in the structure.", "The remaining notes are on the crystal's structure and ground state.", "r²SCAN puts the magnetic metals Cr, Fe and Co too low in energy beside many of their compounds, so one that has been made can seem unstable, most of all where that element is among its competing phases.", "r²SCAN can give a metal moments that are too large, or that the real one lacks, and can choose the wrong order."], "values": {"anisotropy_constant_MJ_per_m3": -1.15, "anisotropy_energy_meV_per_magnetic_atom": -0.42, "easy_plane_at_right_angles_to": "c", "direction_is_clear_of_the_k_point_error": true, "field_that_turns_it_out_of_the_plane_T": 3.9, "spin_magnetisation_T": 0.74, "orbital_moments_μB": {"spins along c": {"Fe": 0.085, "Ni": 0.053, "Pt1": 0.077, "Pt2": 0.07, "Pt3": 0.075, "Pt4": 0.071}, "spins along a": {"Fe": 0.075, "Ni": 0.021, "Pt1": 0.064, "Pt2": 0.078, "Pt3": 0.065, "Pt4": 0.077}}}, "structure": {"cell": {"a": 3.88, "c": 11.592}, "sites": [["Fe", "2g", 0, 0, 0.3285], ["Ni", "1a", 0, 0, 0], ["Pt", "1c", 0.5, 0.5, 0], ["Pt", "2e", 0, 0.5, 0.5], ["Pt", "2h", 0.5, 0.5, 0.3334], ["Pt", "4i", 0, 0.5, 0.167]], "relaxed_in": "r²SCAN", "starting_structure": "a calculated one from the Alexandria database"}, "ground_state": {"method": "r²SCAN", "program": "dft", "energy_above_hull_meV_per_atom": 13, "magnetic_order": "ferromagnetic"}, "notes_on_the_results": {"notes": ["Spin–orbit coupling is added to the collinear state by second variation. In r²SCAN the spin moments within atomic spheres are Fe 3.55, Ni 0.96, Pt1 0.35, Pt2 0.40, Pt3 0.39, Pt4 0.37 μB. The magnetic atoms are taken to be those of Fe and Ni.", "The spins lie in the plane at right angles to c. Along c they cost 0.42 meV per magnetic atom more, so K = −1.15 MJ/m³, to within about 0.11 from the k-points and how they are summed. Within the plane, a is easier than [110] by 0.06 meV per magnetic atom.", "In meV per magnetic atom, the energy along a less that along c is made of −0.42 from spin–orbit coupling in second variation with smearing, +0.01 from removing the smearing and −0.01 from the dipolar fields between the atoms (without a sample's shape). Half the change in each element's spin–orbit energy is Fe +0.08, Ni +0.09, Pt −0.63. That splits what two elements cause together equally between them, and would add up to the first part if second order were exact.", "Orbital moments are means over a site's atoms, projected on orthogonalised (Löwdin) atomic orbitals, in second variation, and positive where parallel to the atom's spin.", "As a magnet it has no easy axis, and so no magnetic hardness.", "The dipolar part is summed over the spin density of the run without spin–orbit coupling. It leaves out each atom's field on itself, taking an atom to be all the points that lie nearest to it.", "In its projected form, r²SCAN sees the spin density only along the direction that is being tested, so a tilt of the spins away from that direction has no exchange field.", "The moments in this calculation differ from the ground state's by up to 0.10 μB, so it may be in another electronic state, with another anisotropy.", "By the DFT code's own check, the state without spin–orbit coupling may be unstable. No lower one was sought, and it could have another anisotropy.", "The finest k-mesh has 7,776 points. The directions' energies are summed on it by tetrahedra, which have no smearing but converge more slowly with the k-mesh. The density, the spin and orbital moments and the elements' shares have a Gaussian smearing of 0.1 eV. The PAW data and the cutoff, of 627 eV, are the defaults of the DFT code."]}, "run_times": {"this_property": ["r²SCAN single point (12 atoms, 288 k-points, spin-polarised): 61 s on 8 vCPUs (Intel Xeon).", "NumPy and SciPy, dipolar sum over the spin density: 10 s on 8 vCPUs (Intel Xeon).", "r²SCAN single point with force-theorem magnetic anisotropy, continued from the converged state, 2 runs (12 atoms, 288 k-points, spin-polarised): 9.8 min (2,304-point k-mesh for the non-self-consistent bands) and 23 min (7,776-point k-mesh for the non-self-consistent bands) on 8 vCPUs (Intel Xeon).", "Together these used 4.5 vCPU-hours."]}}